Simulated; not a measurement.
{"material": "amorphous Ta₀.₉Al₀.₁O₂.₄ on Ge", "family": "amorphous insulators on silicon, germanium and other cubic channels", "design": {"channel": "Ge", "host": "Ta", "guest": "Al", "share": 0.1, "nitrogen": 0}, "what": "one cell of amorphous Ta₀.₉Al₀.₁O₂.₄", "formula": "Al3Ta27O72", "method": "Quenched from the melt with the learned potential PET-MAD, which also gave the vibrations, and relaxed with its cell in r²SCAN (our DFT code). The gap with vibrations is from one snapshot, so its difference from the gap at rest is noisy. A gap is at Γ. It passes over one filled level for every 20 anions, and up to as many empty ones that are spread over fewer than ten atoms. The optical permittivity is from r²SCAN in VASP.", "check_against_measurements": {"summary": "This method failed its check, against internal photoemission from one group on 12 channels and photoemission from seven groups on silicon. Between channels, a change in the insulator's conduction edge over the channel's valence edge was 0.68 eV off (root mean square), where 0.5 was allowed and predicting no change gives 0.70. A change of insulator was 0.69 eV off for electrons, against 0.64, and 0.87 for holes, against 0.92. Without silica, both were about twice as far off as predicting no change. Against internal photoemission, the conduction edges of insulators other than silica lay 0.5 eV too low on silicon, on average, and 0.5 eV too high on germanium. Barriers for holes were 0.7 eV too high on average, and Al₂O₃'s and HfO₂'s on silicon 0.9 to 2.3 eV too high. Nine of the alloy channels weren't compared, SiGe among them. The channel's gap, which the barrier for electrons subtracts, is unchecked, as are the density, the permittivity and the bonds.", "properties": {}}, "caveats": ["By our own rule, a cell is partly crystallised if its cations' strongest Bragg peak is over half a perfect crystal's. Glassy ones have 0.15 to 0.4 of it, and some lie between.", "The hybrid's gaps of these glasses can miss those of real films by about 2 eV either way. Silica's is 9.9 eV against a measured 8.9 (Afanas'ev and Stesmans, 2000)."], "quench_ps": 13.8, "partly_crystallised": false, "density_g_cm3": 6.537, "optical_permittivity_zz": 3.781, "gap_ev": {"r2scan": 3.895, "hse06": 4.962, "dielectric_dependent_pbe0": 5.864, "dielectric_dependent_pbe0_with_vibrations": 5.678}, "cations": {"Al": {"anions_around": 4.333, "median_bond_angstrom": 1.766}, "Ta": {"anions_around": 5.481, "median_bond_angstrom": 1.954}}, "largest_force_left_ev_angstrom": 0.063, "structure_from_learned_potential": {"lattice_angstrom": [[11.539, 0.0, 0.0], [0.0, 11.539, 0.0], [0.0, 0.0, 11.539]], "sites_fractional": [["O", 0.6108, 0.139, 0.9166], ["O", 0.5605, 0.5104, 0.8269], ["O", 0.1215, 0.3629, 0.9439], ["O", 0.0574, 0.4091, 0.3699], ["Ta", 0.9267, 0.4412, 0.2706], ["Ta", 0.1571, 0.4863, 0.8571], ["O", 0.3357, 0.9648, 0.2638], ["Ta", 0.2833, 0.2399, 0.9112], ["O", 0.5302, 0.6818, 0.537], ["O", 0.119, 0.7395, 0.4037], ["Ta", 0.8559, 0.1876, 0.4529], ["O", 0.1466, 0.9491, 0.6308], ["O", 0.4105, 0.7187, 0.0195], ["O", 0.8748, 0.6887, 0.7575], ["O", 0.5111, 0.375, 0.2392], ["Ta", 0.1654, 0.2978, 0.4438], ["Ta", 0.7764, 0.7579, 0.0561], ["Ta", 0.4785, 0.6392, 0.1612], ["O", 0.6306, 0.7308, 0.1215], ["Ta", 0.757, 0.0544, 0.6588], ["O", 0.203, 0.1925, 0.7548], ["O", 0.4829, 0.0896, 0.4229], ["O", 0.9748, 0.3961, 0.1295], ["Al", 0.5366, 0.149, 0.5544], ["O", 0.199, 0.141, 0.4904], ["O", 0.6888, 0.1168, 0.5133], ["O", 0.8426, 0.0604, 0.3179], ["O", 0.1222, 0.9467, 0.2983], ["O", 0.1802, 0.3154, 0.1667], ["O", 0.3579, 0.0033, 0.7281], ["O", 0.1606, 0.1575, 0.9894], ["O", 0.652, 0.4311, 0.4127], ["O", 0.2161, 0.837, 0.9271], ["Ta", 0.9364, 0.711, 0.4053], ["O", 0.9236, 0.2397, 0.9719], ["O", 0.1502, 0.6193, 0.9477], ["O", 0.926, 0.8487, 0.3291], ["O", 0.153, 0.6841, 0.6668], ["O", 0.4274, 0.4891, 0.6285], ["O", 0.8129, 0.9, 0.1517], ["O", 0.2933, 0.8387, 0.4722], ["Ta", 0.9867, 0.6309, 0.6621], ["Ta", 0.3801, 0.3397, 0.6617], ["Al", 0.673, 0.3805, 0.5584], ["O", 0.9838, 0.7817, 0.5645], ["O", 0.7373, 0.3616, 0.8568], ["O", 0.5757, 0.9721, 0.2014], ["Ta", 0.2466, 0.0869, 0.6431], ["O", 0.767, 0.8988, 0.6821], ["Ta", 0.3727, 0.8022, 0.8922], ["Ta", 0.4877, 0.0754, 0.8377], ["O", 0.8283, 0.3034, 0.3169], ["O", 0.2301, 0.3601, 0.5799], ["O", 0.4257, 0.2449, 0.7997], ["O", 0.3799, 0.7435, 0.2557], ["O", 0.7694, 0.1124, 0.0688], ["O", 0.0087, 0.2174, 0.4396], ["O", 0.8936, 0.0745, 0.5737], ["Ta", 0.1002, 0.765, 0.0358], ["Ta", 0.7238, 0.0439, 0.2009], ["O", 0.7685, 0.692, 0.4268], ["O", 0.5487, 0.3012, 0.5959], ["O", 0.3826, 0.1816, 0.5927], ["Al", 0.7592, 0.7856, 0.7796], ["O", 0.3932, 0.7001, 0.768], ["O", 0.7595, 0.8385, 0.9221], ["O", 0.9548, 0.6061, 0.2847], ["O", 0.7582, 0.6011, 0.9748], ["Ta", 0.6359, 0.6006, 0.4448], ["O", 0.1709, 0.7475, 0.1741], ["O", 0.2916, 0.4137, 0.8002], ["O", 0.3549, 0.5241, 0.1803], ["O", 0.0392, 0.4966, 0.7481], ["O", 0.0076, 0.1321, 0.1829], ["O", 0.5469, 0.5226, 0.063], ["O", 0.8006, 0.1324, 0.7946], ["Ta", 0.7676, 0.2198, 0.9325], ["O", 0.9445, 0.7151, 0.0499], ["O", 0.5785, 0.0743, 0.6893], ["Ta", 0.659, 0.4782, 0.9534], ["O", 0.0398, 0.9163, 0.0789], ["Ta", 0.2539, 0.8276, 0.3082], ["O", 0.9375, 0.569, 0.5263], ["O", 0.6286, 0.7209, 0.7557], ["O", 0.8039, 0.3059, 0.554], ["O", 0.6418, 0.1816, 0.2578], ["O", 0.3978, 0.1924, 0.1906], ["Ta", 0.9857, 0.9714, 0.223], ["Ta", 0.1555, 0.806, 0.5581], ["Ta", 0.0571, 0.2473, 0.078], ["Ta", 0.343, 0.3583, 0.19], ["O", 0.7669, 0.4884, 0.2268], ["Ta", 0.5275, 0.6135, 0.6961], ["O", 0.6902, 0.3383, 0.0669], ["O", 0.5566, 0.6121, 0.3052], ["O", 0.6624, 0.5258, 0.6072], ["O", 0.4893, 0.9153, 0.8921], ["O", 0.2933, 0.3305, 0.352], ["Ta", 0.668, 0.3535, 0.2388], ["O", 0.3487, 0.3402, 0.0207], ["Ta", 0.458, 0.0695, 0.2693], ["O", 0.3674, 0.1063, 0.9501]]}, "structure_after_r2scan": {"lattice_angstrom": [[11.411, -0.118, 0.088], [-0.118, 11.685, -0.279], [0.088, -0.279, 11.665]], "sites_fractional": [["O", 0.6046, 0.1387, 0.9083], ["O", 0.563, 0.5114, 0.8306], ["O", 0.1194, 0.3636, 0.9436], ["O", 0.0583, 0.4071, 0.379], ["Ta", 0.9308, 0.4385, 0.2796], ["Ta", 0.1537, 0.4844, 0.8578], ["O", 0.3387, 0.966, 0.2577], ["Ta", 0.2813, 0.2486, 0.906], ["O", 0.5283, 0.6744, 0.5468], ["O", 0.1204, 0.7486, 0.4042], ["Ta", 0.8528, 0.185, 0.4483], ["O", 0.1322, 0.9593, 0.6358], ["O", 0.4208, 0.7191, 0.0333], ["O", 0.8809, 0.7005, 0.757], ["O", 0.5121, 0.3732, 0.2403], ["Ta", 0.1644, 0.2959, 0.4443], ["Ta", 0.7787, 0.7532, 0.0569], ["Ta", 0.4783, 0.6367, 0.1719], ["O", 0.6375, 0.7251, 0.1329], ["Ta", 0.7556, 0.055, 0.6554], ["O", 0.2013, 0.1995, 0.7479], ["O", 0.4842, 0.095, 0.4146], ["O", 0.9794, 0.3919, 0.1384], ["Al", 0.5377, 0.1484, 0.5506], ["O", 0.1938, 0.1416, 0.4898], ["O", 0.6897, 0.114, 0.5083], ["O", 0.8408, 0.0611, 0.3116], ["O", 0.1209, 0.9517, 0.3017], ["O", 0.1811, 0.3092, 0.1643], ["O", 0.3559, 0.0116, 0.7142], ["O", 0.1553, 0.161, 0.9768], ["O", 0.649, 0.4294, 0.4151], ["O", 0.222, 0.8291, 0.9352], ["Ta", 0.9362, 0.7155, 0.4062], ["O", 0.918, 0.2396, 0.9748], ["O", 0.1558, 0.6152, 0.9533], ["O", 0.9241, 0.8445, 0.3253], ["O", 0.1551, 0.6968, 0.6622], ["O", 0.431, 0.4832, 0.6319], ["O", 0.8168, 0.9019, 0.1491], ["O", 0.2889, 0.8631, 0.4751], ["Ta", 0.9913, 0.6341, 0.6613], ["Ta", 0.3813, 0.3363, 0.6618], ["Al", 0.675, 0.3827, 0.5567], ["O", 0.9803, 0.7855, 0.5647], ["O", 0.7344, 0.3572, 0.8591], ["O", 0.5736, 0.9712, 0.1886], ["Ta", 0.2411, 0.0906, 0.6363], ["O", 0.7665, 0.9045, 0.6883], ["Ta", 0.3784, 0.7906, 0.9056], ["Ta", 0.4784, 0.0719, 0.8294], ["O", 0.8262, 0.3013, 0.3161], ["O", 0.2313, 0.3594, 0.5797], ["O", 0.4249, 0.2475, 0.7962], ["O", 0.3808, 0.7448, 0.267], ["O", 0.7612, 0.1059, 0.057], ["O", 0.0088, 0.2116, 0.4248], ["O", 0.8924, 0.0788, 0.5661], ["Ta", 0.1033, 0.7612, 0.0428], ["Ta", 0.7237, 0.0416, 0.1894], ["O", 0.7684, 0.6897, 0.4322], ["O", 0.5526, 0.2995, 0.5964], ["O", 0.3827, 0.1822, 0.5864], ["Al", 0.7623, 0.7929, 0.7816], ["O", 0.3938, 0.6859, 0.7809], ["O", 0.7583, 0.8327, 0.9284], ["O", 0.962, 0.6022, 0.2919], ["O", 0.7589, 0.5972, 0.974], ["Ta", 0.6343, 0.5967, 0.4492], ["O", 0.1738, 0.7497, 0.1785], ["O", 0.2921, 0.4131, 0.8035], ["O", 0.3562, 0.5203, 0.1895], ["O", 0.0401, 0.5049, 0.7473], ["O", 0.0057, 0.1258, 0.1722], ["O", 0.5485, 0.5205, 0.0696], ["O", 0.8013, 0.1376, 0.7882], ["Ta", 0.7611, 0.2189, 0.931], ["O", 0.9453, 0.7095, 0.0572], ["O", 0.5781, 0.0771, 0.6824], ["Ta", 0.6563, 0.4757, 0.9543], ["O", 0.0453, 0.9111, 0.0835], ["Ta", 0.2554, 0.8362, 0.3125], ["O", 0.942, 0.5731, 0.5246], ["O", 0.632, 0.7218, 0.758], ["O", 0.8057, 0.3088, 0.5475], ["O", 0.6392, 0.1784, 0.252], ["O", 0.3975, 0.1907, 0.1845], ["Ta", 0.9852, 0.9712, 0.2254], ["Ta", 0.151, 0.8172, 0.5603], ["Ta", 0.0536, 0.2432, 0.0757], ["Ta", 0.3442, 0.3541, 0.1903], ["O", 0.7702, 0.4845, 0.2349], ["Ta", 0.5312, 0.6091, 0.7018], ["O", 0.6888, 0.3355, 0.0675], ["O", 0.5559, 0.6109, 0.3121], ["O", 0.6664, 0.5263, 0.6099], ["O", 0.4795, 0.9161, 0.8834], ["O", 0.2919, 0.3244, 0.3499], ["Ta", 0.6706, 0.3504, 0.2372], ["O", 0.3527, 0.3408, 0.0215], ["Ta", 0.4619, 0.0751, 0.2618], ["O", 0.3606, 0.1132, 0.9393]]}, "run_times": ["r²SCAN and HSE06 on the channel's crystal in our DFT code (8 atoms): 44 s on 16 vCPUs (Intel Xeon).", "melt, quench and vibrations of the glass with PET-MAD, 6 runs (102 atoms): 797 to 1,451 s each on 4 vCPUs (AMD EPYC, Intel Xeon).", "r²SCAN relaxation of the glass in our DFT code, 6 runs (102 atoms): 92 to 294 s each on 16 vCPUs (AMD EPYC).", "levels of the glass in our DFT code, once with HSE06 and twice with dielectric-dependent PBE0, 6 runs (102 atoms): 207 to 438 s each on 16 vCPUs (AMD EPYC, Intel Xeon).", "melt and quench of the insulator on the channel with PET-MAD, 10 runs (226 atoms): 741 to 2,084 s each on 16 vCPUs (AMD EPYC, Intel Xeon).", "r²SCAN relaxation of the stack in our DFT code, 10 runs (226 atoms): 244 to 686 s each on 16 vCPUs (AMD EPYC, Intel Xeon)."]}